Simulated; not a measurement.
{"film": "amorphous In–Ga–Zn oxide (In:Ga:Zn = 3:1:1)", "defect": "one H in an oxygen vacancy", "method": "Plane-wave PAW DFT in VASP 6.6.1, with the potentials In_d, Ga_d_GW, Zn, O and H, at 450 eV, in a periodic amorphous cell of about 72 metal atoms, made self-consistent at the one k-point (¼, ¼, ¼). Each run begins with a rough one in PBEsol, which in a charged cell gives a BRMIX warning, as it starts from neutral atoms. Every run is a single point at a structure that r²SCAN relaxed in our DFT code, in a cell that a learned potential had quenched. A defect's structure is a minimum from a search about one site. It needn't be the lowest there, nor its charge the stable one. The cell has one defect for about 100 O, and a uniform background cancels any charge. Its O are matched to the perfect film's by the least movement, which also names any vacant site, and a distance from the defect is from the nearest of that site and its H. r²SCAN and LAK are meta-GGAs, and HSE06 is a screened hybrid. A shift is a core electron's binding energy, as XPS sees it, less its element's mean in the perfect cell. An initial-state shift has no hole, and is that of the depth of r²SCAN's 1s level, for the metals too. A shift with the hole comes from the cost in total energy of taking an electron from one atom's O 1s, In 3d, Ga 2p or Zn 2p shell and out of the cell, while the valence electrons relax, without spin, and the atoms and the other core electrons are held. That cost less the 1s level's depth is set against its mean over eight O, or two atoms of that metal, drawn at random from the perfect cell, and the difference is added to the initial-state shift. A defect's cell is aligned with the perfect one on the levels of the half of the atoms that lie furthest from the defect. The atoms described are any hydroxyl's O, the nearest metal to any H on metal and, where electrons are trapped, the nearby metal or pair of metals whose spheres gain most s electrons in r²SCAN. Beside an H, those must also match the metals that hold the electrons in our DFT code. If that leaves no O or no metal, the most changed one is added, which is that within 4 Å whose 1s level the defect moves most, up or down. In, Ga and Zn count as bonded to O within 2.65, 2.35 and 2.5 Å, and to H within 2.45, 2.2 and 2.25, and H to O within 1.3.", "film's_making": "The film is modelled by 8 cubic, periodic and stoichiometric cells of 168 atoms, with no surface and no hydrogen of their own. A learned potential cooled each from a melt, at 10 K/ps from 1,900 to 700 K, at no pressure. r²SCAN relaxed the cells to zero pressure, though a cube keeps a shear stress of about 1 GPa, and aged them: it put a vacancy (neutral, and +2) or a proton at each O, or a hydride beside each metal atom, relaxed, undid that and relaxed again, and kept any form that was over 0.04 eV lower with no O–O or metal–metal bond. A wider search can still find lower ones. A sputtered or ALD film isn't made so, and its structure may differ.", "known_errors": "An initial-state shift can have the wrong sign beside a defect: in our first 450 or so defects, r²SCAN's hole added 0.4 to 1.0 eV at a hydroxyl, and took 0.3 to 1.0 eV from a metal with trapped electrons, 0.2 ± 0.1 from a hydride's metal and 0.1 ± 0.2 from an O beside a vacancy. Beside a charged defect that was alone, with no free carriers, the shifts would be roughly 0.2 eV higher for each positive charge and lower for each negative one, which can be 100% of them, and that isn't added. The few drawn atoms leave the zero of the shifts with a hole unsure by about 0.04 eV, or 8% of a shift of 0.5 eV. In five defects' cells, a cutoff of 600 eV or four k-points moved r²SCAN's shifts by at most 0.01 eV, or 2% of their mean size. Between gases, such shifts were within about 5% of those of PySCF with all electrons, though each metal had only two or three gases. No larger cell was tried, and no second code has repeated a film.", "lab_check": "Against hydroxyls' measured O 1s shifts in eight crystalline hydroxides and oxyhydroxides, r²SCAN's were 14% (0.16 eV) off on average, mostly too small, which passes our bar of 25%. LAK's and HSE06's were 12% off. In amorphous InGaZnO₄, ZnGa₂O₄ and ZnAl₂O₄, seven separations of O 1s from a metal's line, less the same in that metal's own oxide, were 92% (0.23 eV) off in r²SCAN, which misses that bar, though the sources themselves scatter by 0.1 to 0.3 eV. The shifts of metal–metal bonds in GaSe and InSe had the right sign and were 33% too small, but are too few for a test. No shift at a vacancy or a hydride was checked.", "series": "XPS shifts: single H atoms in oxygen vacancies in amorphous In–Ga–Zn oxide (In:Ga:Zn = 3:1:1)", "cell": {"name": "cell 2, site 160", "atoms_with_no_defect": "In42 Ga14 Zn14 O98", "side_Å": 12.91, "film's_density_g/cm³": 6.27}, "charge": "+1", "hydrogen_is": "H on metal", "metals_about_the_vacant_site_in_the_perfect_film": "In3", "atoms_within_4_Å_of_the_defect_or_described_below,_by_their_numbers_in_this_cell,_xyz_in_Å": "the vacant site: 0.86 0.26 0.07; H 167: 0.00 0.00 0.00; In 31: 0.33 -1.61 -0.76; O 113: 1.77 0.21 1.71; In 2: -0.18 0.88 1.78; In 14: 2.93 0.37 -0.12; O 137: 2.35 -1.47 -1.24; O 116: -1.15 2.37 0.61; O 112: -1.41 -2.45 0.02; O 155: -2.25 0.55 -1.65; O 111: 0.01 -0.88 -2.72; O 90: 2.35 1.19 -2.26; O 82: -1.10 -0.74 2.80; Ga 53: -0.92 0.65 -2.96; Ga 52: -1.98 -1.99 1.71; O 100: 1.70 3.63 0.54; O 123: -3.34 -0.89 0.82; Ga 45: -2.62 2.30 -0.94; In 37: -3.14 -1.63 -1.15; O 145: 4.36 0.20 1.52; In 11: 2.05 -0.55 -3.47; O 88: 4.07 2.32 -0.20; O 92: 0.29 2.23 3.32; O 166: -0.39 2.38 -3.08; O 136: 0.27 -3.56 -1.66; In 28: 3.07 0.53 3.38", "atoms": [{"line": "O 1s of atom 113", "is": "the most changed O within 4 Å", "neighbours_(and_how_many_O_each_metal_has)": "In at 2.07 Å (4 O), In at 2.14 Å (6 O), In at 2.17 Å (6 O)", "from_the_defect_Å": 1.89, "in_the_perfect_film": "In at 2.06 Å (6 O), In at 2.15 Å (5 O), In at 2.19 Å (5 O)", "moved_from_there_Å": 1.35, "initial-state_shift_in_r²SCAN_eV": 0.07, "of_which_the_change_from_the_perfect_film_eV": 0.51, "shift_with_the_hole_eV": {"r²SCAN": -0.16, "LAK": -0.16, "HSE06": -0.14}}, {"line": "In 3d of atom 31", "is": "the nearest metal to an H on metal", "neighbours": "O at 2.08, 2.08, 2.12 and 2.14 Å; H at 1.82 Å; nearest metal Zn at 3.28 Å", "from_the_defect_Å": 1.82, "in_the_perfect_film": "O at 2.07, 2.07, 2.10, 2.11 and 2.16 Å; nearest metal In at 3.21 Å", "moved_from_there_Å": 0.1, "initial-state_shift_in_r²SCAN_eV": 0.45, "of_which_the_change_from_the_perfect_film_eV": 0.27, "shift_with_the_hole_eV": {"r²SCAN": 0.29, "LAK": 0.27, "HSE06": 0.3}}], "other_atoms_within_4_Å": {"columns": "the atom (and its neighbours), its distance from the defect in Å, its initial-state shift in r²SCAN, and the change in that from the perfect film, in eV", "rows": ["In 2 (4 O and 1 H, was 5 O) 1.99 0.30 0.23", "In 14 (6 O) 2.09 0.39 0.30", "O 137 (In4) 2.63 0.31 0.33", "O 116 (In3Ga) 2.70 0.41 0.17", "O 112 (In2GaZn) 2.83 0.35 -0.08", "O 155 (In2Ga2) 2.84 0.39 0.03", "O 111 (In3Ga) 2.86 0.55 0.14", "O 90 (In4) 2.91 0.43 0.16", "O 82 (In3Ga) 3.09 0.52 0.22", "Ga 53 (4 O) 3.17 0.14 0.03", "Ga 52 (5 O) 3.28 -0.03 0.01", "O 100 (In2Ga) 3.51 0.07 0.01", "O 123 (In2GaZn) 3.55 -0.42 0.02", "Ga 45 (5 O) 3.61 0.21 -0.03", "In 37 (6 O) 3.72 -0.15 0.06", "O 145 (In2GaZn) 3.79 -0.34 -0.37", "In 11 (6 O) 3.82 0.41 0.43", "O 88 (In2GaZn) 3.83 0.21 -0.03", "O 92 (In2Ga) 3.84 0.21 -0.02", "O 166 (InGaZn) 3.91 0.29 0.05", "O 136 (In2GaZn) 3.94 0.42 -0.04", "In 28 (6 O) 3.99 0.30 0.22"]}, "initial-state_shifts_in_r²SCAN_of_the_cell's_97_O": {"mean_change_from_the_perfect_film_of_the_15_within_4_Å_eV": 0.07, "greatest_eV": {"here": 0.87, "at_the_same_sites_in_the_perfect_film": 0.88}, "number_over_+0.8_eV": {"here": 2, "at_the_same_sites_in_the_perfect_film": 1}}, "rough_addition_to_the_shifts_beside_the_defect_if_it_were_alone,_with_no_background_or_free_carriers,_as_a_point_charge_in_the_film's_calculated_static_permittivity_eV": 0.19, "mean_seconds_for_one_hole_on_16_vCPUs,_with_the_last_two_starting_from_r²SCAN's_orbitals": {"the start in PBEsol": 244, "r²SCAN": 394, "LAK": 492, "HSE06": 2444}, "run_times": ["r²SCAN ground state, with core levels and field gradients, in VASP, 2 runs (168 atoms): 438 to 664 s each on 16 vCPUs (AMD EPYC).", "single points with a core hole in r²SCAN, then LAK, then HSE06, in VASP, 2 runs (168 atoms): 3,338 to 3,812 s each on 16 vCPUs (Intel Xeon).", "LAK ground state, with core levels and field gradients, in VASP (168 atoms): 901 s on 16 vCPUs (AMD EPYC).", "HSE06 ground state, with core levels and field gradients, in VASP (168 atoms): 3,631 s on 16 vCPUs (AMD EPYC)."]}